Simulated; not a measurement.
{"formula": "LaSbTe", "space_group": "I4/mmm", "property": "plasma frequency and Fermi velocity", "method": {"name": "r²SCAN+rVV10", "program": "The DFT code and BoltzTraP2 26.3.1", "known_error": "In our tests on 28 metals, its plasma frequencies missed the measured ones by 13% in the median and were mostly too high, most of all in the magnets Fe and FeSn, at 1.7 and 2.6 times the measured."}, "caution": "Some of these results are doubtful; see the notes after them.", "structure": {"cell": {"a": 4.391, "c": 19.344}, "sites": [["La", "4e", 0, 0, 0.1389], ["Sb", "4c", 0, 0.5, 0], ["Te", "4e", 0, 0, 0.3128]], "relaxed_in": "r²SCAN+rVV10", "starting_structure": "a calculated one from the Alexandria database"}, "values": {"plasma_frequency_eV": null, "rms_fermi_velocity_1e5_m_per_s": null, "resistivity_times_mean_free_path_1e-16_ohm_m2": null}, "ground_state": {"method": "r²SCAN+rVV10", "program": "dft", "energy_above_hull_meV_per_atom": 13, "magnetic_order": "none"}, "notes_on_the_results": {"notes": ["The sums over the Fermi surface are at 300 K, without spin–orbit coupling. The plasma frequency is Drude's, unscreened. All electrons are taken to have one mean free path λ, which isn't calculated. Correlations that make electrons heavier are left out. The figures below failed a check, so they are only a guide, and aren't given as values.", "The plasma frequency is 4.79 eV in the ab plane and 1.41 along c, with a root mean square of 3.99. The root-mean-square velocity is 9.00 × 10⁵ m/s. On their own k-mesh, these sums have 0.23 states per eV and atom at the Fermi level.", "The resistivity times λ is 25.2 × 10⁻¹⁶ Ω m² in the ab plane and 94.9 along c, with a harmonic mean of 33.3.", "These figures aren't settled: between the two densest k-meshes that were used, the lowest, the middle and the highest plasma frequency differ by 0.00, 0.46 and 0.46 eV, and their root mean square by 9%.", "These figures fail our check of the slopes at some points, where the interpolated ones are about 7% too shallow.", "The remaining notes are on the crystal's structure and ground state.", "The crystal lies 13 meV per atom above another structure of this formula, one from the Materials Project in space group P4/nmm."]}, "run_times": {"this_property": ["r²SCAN+rVV10 single point with band energies, 2 runs (6 atoms, 243 k-points): 13 s (bands at 60 k-points) and 13 s (bands at 108 k-points) on 4 vCPUs (Intel Xeon).", "r²SCAN+rVV10 single point with band energies, 16 runs (6 atoms, 243 k-points): from 6 s (bands at 320 k-points) to 67 s (bands at 2,531 k-points) on 16 vCPUs, summing to 7.2 min.", "BoltzTraP2, band interpolation and Boltzmann transport, 5 runs (6 atoms, 3 bands): from 5 s (60 irreducible k-points) to 31 s (1,826 irreducible k-points) on 4 vCPUs, summing to 61 s.", "BoltzTraP2, band interpolation and Boltzmann transport, 2 runs (6 atoms, 3 bands): 2.3 min (5,061 irreducible k-points) and 21 min (14,850 irreducible k-points) on 32 vCPUs.", "Together these used 14 vCPU-hours."]}}